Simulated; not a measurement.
{"subject": "InGaZnO₄ with La on 6.25% of the In sites (7.7×10²⁰ cm⁻³)", "series": ["Dopants on 6.25% of the In sites of InGaZnO₄ (7.7×10²⁰ cm⁻³)", "La on In in InGaZnO₄"], "host": {"name": "InGaZnO₄", "space_group": "R3m", "conventional_vectors_ang": {"a": [-1.655, 2.867, 0.0], "b": [3.311, 0.0, 0.0], "c": [0.0, 0.0, -25.765]}, "about": "Its lattice was relaxed beforehand in our DFT code, with r²SCAN. It's a crystal with its Ga and Zn in separate layers. Real IGZO has those mixed, and in transistors is mostly amorphous.", "conduction_edge_at": "Γ", "valence_edge_at": "0.33 of the way from Γ to Z"}, "cell": {"about": "One neutral dopant in a periodic cell with the undoped lattice, so the dopants form an ordered array, all of them substitutional, with no pairs, clusters or compensating defects. It doesn't show whether so much can be dissolved, or how much of it would be active in a real sample. In particular, one neutral dopant can't form a negative DX centre by taking another's electron.", "formula": "Zn16In15Ga16O64La", "nearest_dopants_apart_ang": 11.5, "vectors_ang": [[-6.621, 3.823, 8.588], [6.621, 3.823, 8.588], [0.0, 7.646, -8.588]]}, "structure": {"method": "r²SCAN in VASP 6.6.1 (our patched build), on a k-mesh of 3×3×3, through Γ, with our own optimiser. PBEsol first relaxed 6 starts with no symmetry in a cell of 63 atoms: the dopant on its site, with its neighbours moved out or in, with a bond broken in either of two ways, and shaken. r²SCAN then relaxed the lowest few there, each with the symmetry that it nearly had, and the best once more with no symmetry and a bond stretched. The lowest, and up to three others that might be lower at this concentration, were then relaxed in this cell. A form with less symmetry is taken only if it's lower by about 0.03 eV. In r²SCAN, a dopant whose valence differs from the replaced atom's began with a moment, and unless one is given lost it, or was lower without it. A hybrid's own relaxation, which wasn't run, might trap a carrier that this leaves free.", "site": "In site, beside 6 O", "point_group": "3m", "keeps_the_site's_symmetry": true, "dopant's_move_ang": 0.02, "bonds_ang": ["O 2.383", "O 2.383", "O 2.383", "O 2.389", "O 2.389", "O 2.389"], "the_replaced_atom's_bonds_ang": ["O 2.185", "O 2.185", "O 2.185", "O 2.191", "O 2.191", "O 2.191"], "atoms_near_the_dopant_ang": ["La 0.000 0.000 0.000", "O 1.820 1.050 1.125", "O 0.000 -2.101 1.125", "O -1.820 1.050 1.125", "O 1.847 -1.066 -1.077", "O 0.000 2.132 -1.077", "O -1.847 -1.066 -1.077", "O 0.000 0.000 -2.807", "In 1.688 2.922 0.039", "In -1.686 -2.923 0.039", "In -1.688 2.922 0.039", "In -3.374 0.001 0.039", "In 1.686 -2.923 0.039", "In 3.374 0.001 0.039", "O 0.000 0.000 3.564", "Ga 1.681 -0.970 -3.001", "Ga 0.000 1.941 -3.001", "Ga -1.681 -0.970 -3.001", "Zn 1.687 0.974 3.078", "Zn 0.000 -1.948 3.078", "Zn -1.687 0.974 3.078", "O 3.315 1.914 -1.060", "O 0.000 -3.828 -1.060", "O -3.315 1.914 -1.060", "O 3.332 -1.924 1.094", "O 0.000 3.848 1.094", "O -3.332 -1.924 1.094"]}, "lattice_strain": {"method": "r²SCAN in VASP 6.6.1 (our patched build): the doped cell's stress, less the undoped cell's and corrected for the plane waves' cutoff and the forces left on its atoms, over the host's stiffness. This is the strain that would free the cell, to first order, averaged over the dopant's orientations. It includes the free carriers' own effect. The bands below are at the undoped lattice, and the gap's further change is the undoped host's under this strain, in r²SCAN.", "known_error": "Against measured lattices, for 17 dopants in Si, Ge, diamond, GaAs, GaSb and two oxides, the median error in the strain over the dopants' density was 0.25 Å³, or 9%, with every sign right, which passed our check. In those oxides, Nb's in SrTiO₃ was 1% too large, and Sn's in In₂O₃ 37% too small. It has no layered host.", "mean_linear_strain_percent": 0.267, "by_axis_percent": {"across c": 0.463, "along c": -0.123}, "linear_strain_over_the_dopants'_density_ang3": 3.49, "gap's_further_change_eV": -0.021}, "bands": {"method": "Each method is a self-consistent run in VASP 6.6.1 (our patched build) on the structure above, with a Gaussian smearing of 0.08 eV and no spin–orbit coupling. Our own script unfolds its orbitals by projecting them on the host's Bloch states. A doped cell's band edge is where most of the weight of the host's edge state has gone, so the dopant's own states may lie in the gap beyond it. Where the dopant splits degenerate states, an edge or valley is the mean of those that fold onto one k-point of the cell. Changes are from the same cell with no dopant, and an edge's own shift is against the mean potential at the cores of the host's atoms beyond the dopant's neighbours. A share on an atom is that of the weight within all the atoms' spheres. Carriers count as free where over half of their orbital (or 35%, if that gives a whole number of them) lies on the host's few states nearest the edge, or nearly all on its nearest dozen, and the edge itself holds some. Two filled orbitals that share one such state evenly count as one. The plane waves reach 430 eV, with the PAW files Ga_d_GW, In_d_GW, La_GW, O_GW and Zn_GW. The array folds host states near the conduction edge onto each other, and the dopant's self-consistent potential mixes them. The scattering potential is the root-mean-square matrix element between those that first become nearly level, about 1.09 eV from the edge and 0.60 Å⁻¹ apart, times the cell's volume. Where a second band is nearly level at the same wavevector, the mean includes the element with it too, which may be zero by symmetry. In the Born approximation the rate of scattering between them goes as its square. It isn't a mobility, and says nothing of scattering between other states. It's left out where the dopant mixes them strongly with further levels.", "known_error": "For 11 isovalent dopants in tetrahedral hosts and In₂O₃, HSE06's change of gap, with the lattice free, always had the measured sign, and a median error of 0.02 eV, or 18% (15 to 34% in the meta-GGAs). It missed our check on the differences between one host's dopants. In our tests on F in ZnO and Al in Si, a cutoff of 620 eV with finer grids moved the meta-GGAs' change of gap, Fermi level and mass by at most 1%. For Al in 54 atoms of Si, a finer k-mesh moved HSE06's by 3%, 1% and under 1%. The array's shape matters. For 147 dopants in two shapes of cell, scaled to one concentration, r²SCAN's change of gap differed by a median of 0.012 eV (28% of it), and for one in ten by over 0.04 eV, or more than its own size. ", "r²SCAN, a meta-GGA": {"k_mesh": "3×3×3, through Γ", "spin": "It was run without spin.", "outcome": "It gives no free carriers.", "undoped_gap_eV": 1.746, "gap_change_eV": 0.087, "conduction_edge": {"shift_eV": 0.095, "weight_kept_percent": 96, "on_the_dopant_percent": 0.2}, "valence_edge": {"shift_eV": 0.008, "weight_kept_percent": 98, "on_the_dopant_percent": 0.1}, "gap_between_the_cell's_filled_and_empty_bands_at_the_k_points_run_eV": 1.833, "conduction_band_at_the_level_that_one_electron_for_each_dopant_would_reach": {"slope_over_the_undoped_band's": 1.01, "with_only_the_seven_nearest_put_down_to_the_array": 1.01, "with_the_array's_own_slowing": 0.99, "weight_kept_percent": 96, "on_the_dopant_percent": 0.2, "on_the_replaced_atom_when_undoped_percent": 1.8}, "scattering_potential_for_electrons_eV_ang3": 30.0}, "TASK, a meta-GGA made for band gaps": {"k_mesh": "3×3×3, through Γ", "spin": "It was run without spin.", "outcome": "It gives no free carriers.", "undoped_gap_eV": 2.672, "gap_change_eV": 0.079, "conduction_edge": {"shift_eV": 0.09, "weight_kept_percent": 96, "on_the_dopant_percent": 0.2}, "valence_edge": {"shift_eV": 0.011, "weight_kept_percent": 98, "on_the_dopant_percent": 0.1}, "gap_between_the_cell's_filled_and_empty_bands_at_the_k_points_run_eV": 2.75, "conduction_band_at_the_level_that_one_electron_for_each_dopant_would_reach": {"slope_over_the_undoped_band's": 1.01, "with_only_the_seven_nearest_put_down_to_the_array": 1.01, "with_the_array's_own_slowing": 0.99, "weight_kept_percent": 96, "on_the_dopant_percent": 0.2, "on_the_replaced_atom_when_undoped_percent": 1.7}, "scattering_potential_for_electrons_eV_ang3": 36.0}, "LAK, a meta-GGA made for gaps and bonding": {"k_mesh": "3×3×3, through Γ", "spin": "It was run without spin.", "outcome": "It gives no free carriers.", "undoped_gap_eV": 1.978, "gap_change_eV": 0.088, "conduction_edge": {"shift_eV": 0.096, "weight_kept_percent": 96, "on_the_dopant_percent": 0.2}, "valence_edge": {"shift_eV": 0.008, "weight_kept_percent": 98, "on_the_dopant_percent": 0.1}, "gap_between_the_cell's_filled_and_empty_bands_at_the_k_points_run_eV": 2.066, "conduction_band_at_the_level_that_one_electron_for_each_dopant_would_reach": {"slope_over_the_undoped_band's": 1.01, "with_only_the_seven_nearest_put_down_to_the_array": 1.01, "with_the_array's_own_slowing": 0.99, "weight_kept_percent": 96, "on_the_dopant_percent": 0.2, "on_the_replaced_atom_when_undoped_percent": 1.8}, "scattering_potential_for_electrons_eV_ang3": 29.0}, "no_result": {"HSE06": "It wasn't run in this cell."}, "agreement": "The methods agree on the number of free carriers. At the undoped lattice the gap widens in r²SCAN, TASK and LAK."}, "run_times": ["PBEsol relaxation of a doped cell in VASP, 6 runs (63 atoms): 310 to 1,183 s each on 8 vCPUs (AMD EPYC).", "r²SCAN relaxation of a doped cell in VASP, 6 runs (63 to 112 atoms): 2,386 to 9,517 s each on 32 vCPUs (AMD EPYC, Intel Xeon).", "r²SCAN bands of the doped cell in VASP (112 atoms): 1,948 s on 32 vCPUs (AMD EPYC).", "r²SCAN bands of the undoped cell in VASP (112 atoms): 1,329 s on 32 vCPUs (Intel Xeon).", "TASK bands of the doped cell in VASP (112 atoms): 1,535 s on 32 vCPUs (AMD EPYC).", "TASK bands of the undoped cell in VASP (112 atoms): 3,031 s on 32 vCPUs (AMD EPYC).", "LAK bands of the doped cell in VASP (112 atoms): 2,021 s on 32 vCPUs (Intel Xeon).", "LAK bands of the undoped cell in VASP (112 atoms): 1,080 s on 32 vCPUs (Intel Xeon).", "r²SCAN stress of the doped cell in VASP (112 atoms): 4,118 s on 32 vCPUs (AMD EPYC).", "r²SCAN stress of the undoped cell in VASP (112 atoms): 1,818 s on 32 vCPUs (AMD EPYC)."]}